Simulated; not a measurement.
{"what": "The passage of one K atom through graphene with a six-atom hole (one ring) whose 6 rim atoms each carry one H.", "series": ["Metals through graphene with a six-atom hole (one ring) whose 6 rim atoms each carry one H (the metal changes)", "K through openings in graphene (the opening changes)", "K through sheets with a six-atom hole (one ring) whose 6 rim atoms each carry one H (the sheet changes)"], "method": "Plane-wave PAW DFT in our DFT code, with a smooth cutoff about 510 eV, Gaussian smearing of 0.05 eV, a dipole correction and a search for lower electronic states at each minimum and top. Structures, and every value that names no other method, are from r²SCAN+rVV10 on a shifted 2×2 k-mesh, at its own lattice constant. The values of HSE06+rVV10, rev-vdW-DF2, RPBE are single points at those structures, and not their own minima or saddles. HSE06's rVV10 has our DFT code's own fitted damping. RPBE has no dispersion. Each value under energies includes the change that r²SCAN+rVV10 gave on a shifted 4×4 k-mesh. The periodic cell is neutral, with one guest, and the sheet free-standing, with no substrate, metal film or field. Energies are static, with no zero-point or thermal terms, and with collinear spin and no spin–orbit coupling.", "search": "The learned potential PET-MAD-S 1.6 proposed the structures: it dropped the atom on up to ten spots of each face (or of one, where they're alike) and put it at 16 random places in the sheet, all within 3.4 Å of the defect's middle, and relaxed 4 ways through, of which 1 had its minima relaxed in DFT. The minima and tops given here were then relaxed in r²SCAN+rVV10, with every atom free and the cell fixed, the tops by a climbing elastic band. The atom was also dropped into the widest channel in r²SCAN+rVV10 itself. The path is the lowest over all those hops, which may be joined through copies by symmetry. Hops that looked far lower than the highest weren't climbed. No path was tried on which the atom stays behind in place of one of the sheet's, so a lower route may exist.", "lab_check": "The barriers are unchecked, as we found no measured one for a metal's passage through a known opening. Against related measurements, mostly on supported sheets or bulk crystals, r²SCAN+rVV10 missed two of our marks. Taking a top under the free atom's energy plus 0.3 eV as passable, it gave 4 of 5 reported outcomes (3 of them inferred with DFT's help), but not the only one that was blocked, Au at bilayer silica. For K on graphene it gave a binding 46% (0.46 eV) stronger, and a height just over 7% lower, than those on graphite, against marks of 25% and 7%. It met our marks on 6 bond lengths in graphene's holes (1.2% off on average; 4 are EXAFS fits of N-doped carbon powders) and on adatoms' sites and magnetism (5 of 6 right, but not Co's site).", "known_errors": "The search can miss a lower path or minimum. A second one, with other random starts and twice the effort, moved 5 of 58 random cases' barriers by over 0.1 eV: one down by 0.4 eV (53%), and four up by 8 to 14%. Another learned potential led DFT to a barrier over 0.1 eV lower in 2 of 27 (by 4 to 5%), and to such a deeper minimum in 1 of 28 (by 7% of its binding). Cells about twice as large moved 10 barriers by 0.05 eV on average (1.5% of their mean, but 45% of the smallest), and their binding energies by up to 7%, though the cases that depend most on the k-mesh weren't among them. In 4 cases VASP, on the same structures, differed by up to 0.02 eV in the barrier (at most 8%) and up to 0.13 eV in the binding energy (29% of that one).", "definitions": "A minimum counts if the guest has pulled none of the sheet's atoms from its place and lies within 4.2 Å of the defect's axis, or else only where no other was found. A landing is the lowest such one that an atom dropped from that side relaxed into, which can lie within the sheet, or at which the proposed paths stopped at over 0.5 Å from the middle on that side, if the way from there has the same top. A barrier is the path's top over that landing, so it leaves out the energy to get away again afterwards. The binding energy is the free atom's and the empty sheet's, less that of the deepest minimum that counts, which needn't lie on the path. A height is over the sheet's middle plane, as that lies about the atom. The solid metal is bcc K.", "empty_sheet": {"cell": "C66H6", "unstrained_lattice_constant_A": 2.455, "faces_are_alike": true, "widest_straight_channel_radius_to_the_nuclei_A": 1.82, "buckling_A": 0.02, "cell_moment_muB": {"r²SCAN+rVV10": 0.0, "HSE06+rVV10": 0.0, "rev-vdW-DF2": 0.0, "RPBE": 0.0}, "work_function_of_the_upper_face_eV": 4.26, "about": "This is the lowest form that was found from starts near the plain cut. One whose atoms have hopped to other sites could be lower.", "largest_move_as_the_opening_relaxed_A": 0.13}, "free_atom_moment_muB": {"r²SCAN+rVV10": 1.0, "HSE06+rVV10": 1.0, "rev-vdW-DF2": 1.0, "RPBE": 1.0}, "energies": {"barrier_from_above_eV": {"r²SCAN+rVV10": 1.89, "HSE06+rVV10": 2.03, "rev-vdW-DF2": 1.75, "RPBE": 1.74}, "binding_energy_eV": {"r²SCAN+rVV10": 1.39, "HSE06+rVV10": 1.23, "rev-vdW-DF2": 1.19, "RPBE": 0.85}, "top_over_the_free_atom_eV": {"r²SCAN+rVV10": 0.5, "HSE06+rVV10": 0.8, "rev-vdW-DF2": 0.56, "RPBE": 0.89}, "deepest_minimum_over_the_solid_metal_eV": {"r²SCAN+rVV10": -0.47}, "top_over_the_solid_metal_eV": {"r²SCAN+rVV10": 1.42}, "deepest_minimum_over_an_adatom_on_the_perfect_sheet_eV": {"r²SCAN+rVV10": 0.07, "HSE06+rVV10": 0.1, "rev-vdW-DF2": 0.06, "RPBE": 0.03}, "top_over_an_adatom_on_the_perfect_sheet_eV": {"r²SCAN+rVV10": 1.96, "HSE06+rVV10": 2.14, "rev-vdW-DF2": 1.81, "RPBE": 1.77}}, "agreement": {"barrier_from_above": "The 4 functionals span 0.29 eV (15% of r²SCAN+rVV10's value), and agree on the sign.", "binding_energy": "The 4 functionals span 0.54 eV (39% of r²SCAN+rVV10's value), and agree on the sign.", "top_over_the_free_atom": "The 4 functionals span 0.39 eV (78% of r²SCAN+rVV10's value), and agree on the sign."}, "rates": {"about": "log₁₀ of the passages a second of an atom at the upper landing, by Arrhenius's law with an assumed, and not calculated, attempt frequency of 10¹³ per second. It leaves out getting away on the far side, and the atom's leaving by easier ways.", "at_100_C": {"r²SCAN+rVV10": -12.5, "HSE06+rVV10": -14.4, "rev-vdW-DF2": -10.6, "RPBE": -10.5, "spread_in_decades": 3.9}, "at_400_C": {"r²SCAN+rVV10": -1.2, "HSE06+rVV10": -2.2, "rev-vdW-DF2": -0.1, "RPBE": 0.0, "spread_in_decades": 2.2}}, "landing_from_above": {"height_A": 2.55, "nearest_neighbours_A": {"C": [2.92, 2.93, 2.94, 2.95, 2.96, 2.96]}, "guest_hirshfeld_moment_muB": 0.0, "guest_bader_charge_e": 0.9, "largest_move_of_a_sheet_atom_A": 0.34, "cell_moment_muB": {"r²SCAN+rVV10": 0.0, "HSE06+rVV10": 0.0, "rev-vdW-DF2": 0.0, "RPBE": 0.0}, "work_function_of_the_upper_face_eV": 2.33}, "top_of_the_path": {"height_A": 0.0, "nearest_neighbours_A": {"H": [2.18, 2.18, 2.18, 2.18, 2.31, 2.31], "C": [2.98, 2.98, 2.98, 2.98]}, "guest_hirshfeld_moment_muB": 0.01, "guest_bader_charge_e": 0.84, "largest_move_of_a_sheet_atom_A": 1.23, "cell_moment_muB": {"r²SCAN+rVV10": 0.65, "HSE06+rVV10": 0.98, "rev-vdW-DF2": 0.0, "RPBE": 0.0}, "about_the_moments": "On the finer k-mesh r²SCAN+rVV10 gives the cell 0.0 μB, so these moments, and the splitting of any levels, come partly from the coarser one.", "work_function_of_the_upper_face_eV": 3.49, "energy_of_bending_the_sheet_alone_eV": 1.16}, "path": {"about": "From above to below, in r²SCAN+rVV10, without the finer mesh. Energies count from the landing from above, and the images' include the smearing's entropy.", "steps": [{"minimum_eV": 0.0, "height_A": 2.55, "nearest_neighbours_A": {"C": [2.92, 2.93, 2.94, 2.95, 2.96, 2.96]}}, {"hop": "climbed", "top_eV": 0.09, "images_height_A": [2.55, 2.58, 2.62, 2.58, 2.54], "images_eV": [0.03, 0.05, 0.08, 0.05, 0.03], "images_cell_moment_muB": [0, 0, 0, 0, 0]}, {"minimum_eV": -0.01, "height_A": 2.54, "nearest_neighbours_A": {"C": [2.9, 2.9, 2.94, 2.94, 2.99, 3.0]}}, {"hop": "climbed", "top_eV": 1.92, "images_height_A": [2.54, 2.59, 2.5, 2.29, 0.0, -1.9, -2.59, -2.55, -2.54], "images_eV": [0.03, 0.03, 0.09, 0.19, 1.91, 0.42, 0.09, 0.0, 0.0], "images_cell_moment_muB": [0, 0, 0, 0, 0, 0, 0, 0, 0]}, {"minimum_eV": -0.01, "height_A": -2.54, "nearest_neighbours_A": {"C": [2.9, 2.9, 2.94, 2.94, 2.99, 3.0]}}, {"hop": "a copy of another by symmetry", "top_eV": 0.09, "images_height_A": [-2.54, -2.58, -2.62, -2.58, -2.55], "images_eV": [0.03, 0.05, 0.08, 0.05, 0.03], "images_cell_moment_muB": [0, 0, 0, 0, 0]}, {"minimum_eV": 0.0, "height_A": -2.55, "nearest_neighbours_A": {"C": [2.92, 2.93, 2.94, 2.95, 2.96, 2.96]}}], "crosses_this_far_from_the_axis_A": 0.0}, "structures": {"about": "Cartesian positions in Å, from r²SCAN+rVV10, of the guest and of 24 of the sheet's atoms about its way.", "cell": [[14.728, 0.0, 0.0], [-7.364, 12.755, 0.0], [0.0, 0.0, 14.0]], "empty": ["C -1.22 3.55 0.00", "C 0.00 2.89 -0.01", "C 2.47 -2.83 0.00", "C 2.51 -1.45 0.00", "C 2.51 1.45 -0.01", "C 3.69 0.72 0.00", "C 1.22 3.55 -0.01", "C 2.47 2.83 -0.01", "C 3.69 -0.72 0.00", "C -3.69 0.72 0.00", "C -2.47 -2.83 0.01", "C -1.22 -3.55 0.01", "C -3.69 -0.72 0.00", "C -2.51 -1.45 0.01", "C -2.50 1.45 0.00", "C -2.47 2.83 0.00", "C 0.00 -2.89 0.01", "C 1.22 -3.55 0.00", "H -1.57 -0.91 0.01", "H -1.57 0.91 0.00", "H 0.00 1.82 -0.01", "H 1.57 0.91 -0.01", "H 1.57 -0.91 0.00", "H 0.00 -1.82 0.01"], "landing_from_above": ["K -3.56 2.11 2.41", "C -1.21 3.56 -0.14", "C 0.00 2.89 -0.11", "C 2.47 -2.83 0.12", "C 2.50 -1.45 0.15", "C 2.50 1.45 0.08", "C 3.68 0.72 0.10", "C 1.22 3.55 -0.02", "C 2.47 2.83 0.04", "C 3.68 -0.72 0.12", "C -3.69 0.71 -0.19", "C -2.47 -2.83 0.00", "C -1.22 -3.55 0.05", "C -3.69 -0.73 -0.12", "C -2.50 -1.45 -0.09", "C -2.50 1.44 -0.25", "C -2.46 2.84 -0.20", "C 0.00 -2.89 0.10", "C 1.22 -3.55 0.10", "H -1.57 -0.92 -0.15", "H -1.57 0.91 -0.34", "H 0.01 1.82 -0.19", "H 1.57 0.91 0.10", "H 1.57 -0.91 0.17", "H 0.00 -1.82 0.12"], "top_of_the_path": ["K 0.00 0.00 0.00", "C -1.21 3.57 -0.46", "C 0.03 2.94 -0.47", "C 2.47 -2.86 0.59", "C 2.56 -1.48 0.81", "C 2.53 1.50 0.47", "C 3.70 0.73 0.46", "C 1.23 3.56 -0.11", "C 2.47 2.85 0.11", "C 3.71 -0.71 0.59", "C -3.71 0.71 -0.59", "C -2.47 -2.85 -0.12", "C -1.23 -3.56 0.11", "C -3.70 -0.73 -0.46", "C -2.53 -1.50 -0.47", "C -2.56 1.48 -0.81", "C -2.47 2.86 -0.58", "C -0.03 -2.94 0.47", "C 1.21 -3.57 0.46", "H -1.65 -1.08 -0.93", "H -1.69 0.98 -1.22", "H 0.11 1.97 -0.93", "H 1.65 1.09 0.93", "H 1.69 -0.98 1.23", "H -0.12 -1.97 0.93"]}, "run_times": ["relaxation with r²SCAN+rVV10 in our DFT code (2 atoms): 4 s on 8 vCPUs (AMD EPYC).", "starting structures, relaxed by the learned potential PET-MAD-S 1.6 (72 atoms): 65 s on 4 vCPUs (AMD EPYC).", "r²SCAN+rVV10 relaxations in our DFT code, with searches for lower electronic states, 10 runs (72 to 73 atoms): 57 to 467 s each on 16 vCPUs (AMD EPYC).", "a search for resting places and paths, by the learned potential PET-MAD-S 1.6 (73 atoms): 492 s on 8 vCPUs (AMD EPYC).", "r²SCAN+rVV10 climbing elastic band in our DFT code, with a search for lower electronic states at its top, 2 runs (73 atoms): 455 to 605 s each on 16 vCPUs (AMD EPYC).", "single points in our DFT code, with searches for lower electronic states, by r²SCAN+rVV10, rev-vdW-DF2, RPBE, 4 runs (1 to 73 atoms): 69 to 372 s each on 16 vCPUs (AMD EPYC).", "HSE06+rVV10 single point in our DFT code, started from r²SCAN+rVV10's, with searches for lower electronic states, 4 runs (1 to 73 atoms): 12 to 41 s each on one H200.", "single points in our DFT code, with searches for lower electronic states, by r²SCAN+rVV10 (72 atoms): 108 s on 16 vCPUs (AMD EPYC).", "r²SCAN+rVV10 relaxation of the solid metal in our DFT code (1 atoms): 16 s on 8 vCPUs (AMD EPYC)."]}